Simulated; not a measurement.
{"formula": "NaBrO3", "space_group": "P2_13", "property": "the electronic and static permittivities, Born charges and optical vibrations at Γ", "method": {"name": "a repeat of the dielectric response, starting from the crystal as relaxed in r²SCAN", "program": "VASP 6.6.1", "run_in": "r²SCAN", "the_first_calculation_was_run_in": "r²SCAN", "as_run": ["VASP calculated the response to a field from finite fields, and the vibrations at Γ from displacements in r²SCAN, for the crystal as our DFT code relaxed it."], "by_quantity": ["birefringence: r²SCAN, of the electrons alone, at long wavelengths; in size", "refractive index: r²SCAN, of the electrons alone, at long wavelengths"], "the_first_calculation_in_general": "Perturbation theory gives the electronic permittivity and, except in most magnets, the Born charges. Where it can't take the ground state's functional, another stands in. Harmonic vibrations give the ions' part. Against measurements, r²SCAN's electronic permittivity was typically 5% off (HSE06's 2%), at worst 31% high or 66% low, and the top frequency 3%. Across 120 crystals, r²SCAN's static permittivity was typically 4% off below 20, and 21% above. Our DFT code gives the electrons' response and force constants. A repeat uses VASP. Our own scripts take slopes where runs give only forces or Berry phases, impose symmetry and sum rules, find the modes, and apply Gonze and Lee's formulas.", "caveats": ["VASP's response to a field is on a fixed k-mesh, and unlike our DFT code's has no test of its own error."]}, "notes": ["VASP calculated the response to a field from finite fields, and the vibrations at Γ from displacements in r²SCAN, for the crystal as our DFT code relaxed it.", "VASP's response to a field is on a fixed k-mesh, and unlike our DFT code's has no test of its own error. We set its finite fields up to 2.5 times as strong as those from which VASP warns of tunnelling."], "values": {"electronic_permittivity": 2.67, "static_permittivity": 5.8, "refractive_index": 1.633, "birefringence": 0, "lowest_optical_vibration_at_Γ_in_cm⁻¹": 69, "highest_vibration_at_Γ_without_the_longitudinal_shift_in_cm⁻¹": 829, "highest_vibration_at_Γ_with_the_longitudinal_shift_in_cm⁻¹": 848}, "structure": {"cell": {"a": 6.671}, "sites": [["Na", "4a", 0.0773, 0.0773, 0.0773], ["Br", "4a", 0.4038, 0.4038, 0.4038], ["O", "12b", 0.0056, 0.2147, 0.4017]], "relaxed_in": "r²SCAN", "starting_structure": "a measured one from the Crystallography Open Database"}, "notes_on_the_results": {"notes": ["Electronic permittivity ε∞, with the ions held: 2.67. Well below the gap and above the vibrations, the mean gives a refractive index of 1.633.", "Born charges in e, as means over directions: Na +1.15, Br +2.56 (principal values +1.99, +2.84 and +2.84), O −1.24 (principal values −2.06, −0.85 and −0.80).", "Static permittivity, with the ions free and the cell held: 5.80. Of the 3.13 that the ions add to the mean, 0.81 comes from the vibration at 157 cm⁻¹ (kinetic energy 53% Na and 41% O), 0.60 from that at 80 cm⁻¹ (43% Br, 36% O and 20% Na) and 0.45 from that at 136 cm⁻¹ (68% O and 28% Na). The polar vibrations' mean frequency, weighted by what each adds and taken over inverse squares, is 135 cm⁻¹.", "Optical vibrations at Γ, without the longitudinal shift, run from 69 to 829 cm⁻¹, and number 57. The lowest one's kinetic energy is 47% Br, 38% O and 15% Na, and the highest one's 86% O and 14% Br. With the field that a long polar wave brings, the highest frequency in any direction is 848 cm⁻¹, and that vibration's kinetic energy is 80% O and 20% Br."]}, "run_times": {"this_calculation": ["VASP, r²SCAN finite-field permittivity and Born charges with their ground state (20 atoms, 3×3×3 k-mesh): 22 min on 16 vCPUs (Intel Xeon).", "VASP, r²SCAN forces in one displaced cell for Γ phonons, 10 runs (20 atoms, 32 k-points): 96 s to 3.1 min each on 16 vCPUs, summing to 22 min.", "Together these used 12 vCPU-hours."]}}